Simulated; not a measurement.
{"series": "Core levels after adsorption of single atoms on bare Co(0001)", "what_changes": "the element", "about": "These values are gathered from the members' own records, and the series may have further members that aren't given here. A pair of members is compared in the methods that have both. The methods disagree on it if two put it in opposite orders, each by more than any stated margin, and it's otherwise too close to tell if one is within that margin. Signs are counted likewise. A percentage is null where the mean size is within the margin. Agreement between methods doesn't show that they're right.", "quantities": [{"quantity": "shift from the substrate's own line, of a surface atom that the species has changed, in eV", "methods_and_checks": ["Plane-wave PAW DFT in VASP 6.6.1, as the difference of total energies with and without a core hole, corrected on a surface for the hole's periodic images. Each functional takes the same structure, which r²SCAN+rVV10 in our DFT code relaxed, mostly from a learned potential's proposal. Each element's binding energies are tied to one measured line, so the functionals' agreement on their size shows little, and it's their changes between members that test them. The runs have a frozen core, and on our test molecules r²SCAN's 2p shifts of Al, Si, P and S were on average 6 to 7% larger than all-electron PySCF's, by up to 0.6 eV, and some metals' were off by as large a share or more. A small shift whose initial- and final-state parts nearly cancel can be off by a larger one. A member with unlike atoms of an element gives the sort that its note names. Unless the quantity names an element, that atom can be of another element from one member to the next, as the one that binds comes first. Outside metals each face has its own zero, its vacuum level, so a change of binding energy between faces includes that of their potentials, and spectra wouldn't show it as it stands. Members can differ in their site and coverage, and their own records have the known errors."], "members": [{"member": "H", "note": "2p3/2 of surface Co bonded to H and 9 Co; its own record has a doubt", "r²SCAN": -0.08, "RPBE": -0.14, "PBEsol": -0.16}, {"member": "N", "note": "2p3/2 of surface Co bonded to 9 Co, and to N of the species; its own record has a doubt", "r²SCAN": 0.11, "RPBE": 0.04, "PBEsol": 0.03}, {"member": "O", "note": "2p3/2 of surface Co bonded to 9 Co, and to O of the species; its own record has a doubt", "r²SCAN": 0.03, "RPBE": 0.02, "PBEsol": 0.0}, {"member": "F", "note": "2p3/2 of surface Co bonded to 9 Co, and to F of the species; its own record has a doubt; its sort is unchecked against measurements", "r²SCAN": -0.11, "RPBE": -0.18, "PBEsol": -0.2}, {"member": "Cl", "note": "2p3/2 of surface Co bonded to 9 Co, and to Cl of the species; its own record has a doubt", "r²SCAN": -0.17, "RPBE": -0.2, "PBEsol": -0.21}], "agreement": {"margin": 0.1, "all methods": {"on_each_member's_sign": {"agree": 2, "disagree": 0, "too_close_to_tell": 3}, "on_each_pair's_order": {"agree": 6, "disagree": 0, "too_close_to_tell": 4}}, "RPBE against r²SCAN": {"on_each_member's_sign": {"agree": 2, "disagree": 0, "too_close_to_tell": 3}, "on_each_pair's_order": {"agree": 6, "disagree": 0, "too_close_to_tell": 4}, "mean_difference": -0.048, "mean_absolute_difference_as_percent_of_the_mean_size": null, "mean_absolute_difference_in_changes_between_members_as_percent_of_their_mean_size": 22.9}, "PBEsol against r²SCAN": {"on_each_member's_sign": {"agree": 2, "disagree": 0, "too_close_to_tell": 3}, "on_each_pair's_order": {"agree": 6, "disagree": 0, "too_close_to_tell": 4}, "mean_difference": -0.064, "mean_absolute_difference_as_percent_of_the_mean_size": null, "mean_absolute_difference_in_changes_between_members_as_percent_of_their_mean_size": 22.9}}}]}